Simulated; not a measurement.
{"formula": "Ca2Pt4AgSi3", "space_group": "P-4m2", "property": "relaxed structure and formation energy", "method": {"name": "r²SCAN", "program": "our DFT code", "known_error": "On alloys and other crystals with few anions or none in our tests, it missed measured formation enthalpies by 0.05 eV per atom and volumes by 1.5% on average. Its competing phases and elements may have used any of our builds. Put on one zero, their energies agreed within 0.13 meV per atom in nine of ten, but about one magnetic run in fifty ended in another state."}, "notes": ["A learned potential took the relaxation's first steps, and DFT finished it. No distortion of lower symmetry was looked for, except any that an order of spins or orbitals brings, so the crystal may be unstable against one.", "The values with spin–orbit coupling rest on a further run, with no atom moved. All the others leave it out. In our tests on six compounds, our DFT code and VASP differed by 0.01 eV per atom on average in the coupling's effect on the formation energy.", "The hull is built from a list of measured and predicted phases of these elements, in the same method. Most of those were relaxed by a learned potential and then loosely by DFT, which in a few left the potential's cell as it was.", "In our tests the cohesive energies of 22 transition metals missed by 0.4 eV per atom on average, and a compound carries its elements' errors in proportion.", "The states at the Fermi level are averaged over about 0.1 eV.", "A label such as Pt1 counts that element's sites, in the structure's order.", "The formation energy is relative to fcc Ca, fcc Pt, fcc Ag and diamond Si.", "Our list of phases has no other structure of this formula, so none was compared."], "caution": "Some of these results are doubtful; see the notes after them.", "structure": {"cell": {"a": 4.189, "c": 10.329}, "sites": [["Ca", "2g", 0, 0.5, 0.2526], ["Pt", "1a", 0, 0, 0], ["Pt", "1b", 0.5, 0.5, 0], ["Pt", "2g", 0, 0.5, 0.6527], ["Ag", "1c", 0.5, 0.5, 0.5], ["Si", "1d", 0, 0, 0.5], ["Si", "2g", 0, 0.5, 0.876]], "relaxed_in": "r²SCAN", "before_relaxation": {"source": "a calculated one from the Alexandria database", "space_group": "P-4m2", "cell": {"a": 4.209, "c": 10.45}, "sites": [["Ca", "2g", 0, 0.5, 0.2533], ["Pt", "1a", 0, 0, 0], ["Pt", "1b", 0.5, 0.5, 0], ["Pt", "2g", 0, 0.5, 0.655], ["Ag", "1c", 0.5, 0.5, 0.5], ["Si", "1d", 0, 0, 0.5], ["Si", "2g", 0, 0.5, 0.8766]]}}, "values": {"formation_energy_eV_per_atom": -0.857, "energy_above_hull_meV_per_atom": 82, "cohesive_energy_eV_per_atom": 5.23, "band_gap_eV": 0.0, "states_at_fermi_level_per_eV_per_atom": 0.5, "unenhanced_sommerfeld_coefficient_mJ_per_K2_per_mol_of_atoms": 1.17, "density_g_per_cm3": 9.65, "volume_Å3_per_atom": 18.12, "magnetic_order": "none", "formation_energy_with_spin_orbit_eV_per_atom": -0.834, "band_gap_with_spin_orbit_eV": 0.0, "states_at_fermi_level_with_spin_orbit_per_eV_per_atom": 0.5, "dimensions_of_bonding": 3, "is_polar": false, "nearest_neighbours_Å": {"Pt–Si": 2.31, "Pt–Ag": 2.62, "Ca–Pt": 3.12}, "neighbours": {"Ca": "8 Pt (4 at 3.12 and 4 at 3.35 Å), 6 Si (4 at 3.25 and 2 at 3.30 Å) and 2 Ag at 3.30 Å [1 more Si at 3.89 Å]", "Pt1 and Pt2": "4 Si at 2.45 Å, 4 Pt at 2.96 Å and 4 Ca at 3.35 Å", "Pt3": "3 Si (1 at 2.31 and 2 at 2.62 Å), 2 Ag at 2.62 Å and 4 Ca at 3.12 Å", "Ag": "4 Pt at 2.62 Å, 4 Si at 2.96 Å and 4 Ca at 3.30 Å [distorted cuboctahedron]", "Si1": "4 Pt at 2.62 Å, 4 Ag at 2.96 Å and 4 Ca at 3.30 Å [distorted cuboctahedron]", "Si2": "5 Pt (1 at 2.31 and 4 at 2.45 Å) and 4 Ca at 3.25 Å [1 more Ca at 3.89 Å]"}, "shortest_distances_of_other_pairs_Å": {"Si–Si": 3.92}, "lowest_mixture_of_other_formulas": [{"formula": "CaPt2Si2", "space_group": "P4/nmm", "share_of_atoms": 0.5, "formation_energy_eV_per_atom": -1.013, "structure_is_by_analogy": true}, {"formula": "CaPt2Si", "space_group": "Cmcm", "share_of_atoms": 0.4, "formation_energy_eV_per_atom": -1.082, "structure_is_from": "our own calculations"}, {"formula": "Ag", "share_of_atoms": 0.1}], "energy_above_that_mixture_meV_per_atom": 82}, "notes_on_the_results": {"notes": ["In a separate calculation of its elastic constants at 0 K, a strain lowered the structure's energy, so it came out mechanically unstable. These values are for it undistorted.", "No lower state came from starting with parallel or opposed spins."]}, "run_times": {"relaxation_and_ground_state": ["The learned potential PET-MAD, first guess at the structure, which DFT may not use (10 atoms): 18 s on 4 vCPUs (Intel Xeon).", "Our DFT code, r²SCAN single point, 9 runs (10 atoms): from 11 s (64 k-points, spin-polarised) to 21 s (486 k-points) on 4 vCPUs (AMD EPYC), summing to 2.2 min.", "Our DFT code, r²SCAN single point, 3 runs (20 atoms, spin-polarised, light settings): from 19 s (108 k-points) to 32 s (128 k-points) on 16 vCPUs, summing to 72 s.", "Our DFT code, r²SCAN relaxation (10 atoms, 200 k-points, 5 steps): 25 s on 4 vCPUs (AMD EPYC).", "Our DFT code, r²SCAN relaxation (10 atoms, 486 k-points, 4 steps): 13 s on 16 vCPUs (AMD EPYC).", "Our DFT code, r²SCAN single point with band energies (10 atoms, 256 k-points, bands at 126 k-points): 10 s on 16 vCPUs (AMD EPYC).", "Our DFT code, r²SCAN single point with density of states (10 atoms, 147 k-points, 1,176-point k-mesh for the density of states): 23 s on 4 vCPUs (AMD EPYC).", "Our DFT code, r²SCAN+SOC single point with density of states (10 atoms, 147 k-points, 1,176-point k-mesh for the density of states): 41 s on 16 vCPUs (Intel Xeon).", "Together these used 50 vCPU-minutes."]}}